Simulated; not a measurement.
{"formula": "Ag3PO4", "space_group": "P-43n", "property": "band gap", "method": {"name": "HSE06, without phonons or spin–orbit coupling, but for the values that name the coupling", "program": "dft", "known_error": "In our tests on 80 compounds of Cu or Ag, HSE06 missed the measured gap by 0.35 eV on average, and was usually too narrow."}, "notes": ["The remaining notes are on the crystal's structure and ground state.", "A real form can lie above another if it is made at high pressure or temperature. DFT can also misrank two forms, as r²SCAN puts rutile above anatase, and hcp Co above bcc."], "caution": "The crystal's structure or ground state is in some doubt; see the notes after the results.", "structure": {"cell": {"a": 6.019}, "sites": [["Ag", "6c", 0.25, 0.5, 0], ["P", "2a", 0, 0, 0], ["O", "8e", 0.1488, 0.1488, 0.1488]], "relaxed_in": "r²SCAN", "starting_structure": "a measured one from the Crystallography Open Database"}, "values": {"band_gap_eV": 1.77, "gap_type": "indirect", "valence_top_at": "M", "conduction_bottom_at": "Γ", "least_direct_gap_eV": 1.91, "least_direct_gap_at": "Γ", "band_gap_with_spin_orbit_eV": 1.76}, "ground_state": {"method": "r²SCAN", "program": "dft", "energy_above_hull_meV_per_atom": 12, "band_gap_eV": 0.59, "magnetic_order": "none"}, "notes_on_the_results": {"notes": ["The gap with spin–orbit coupling is HSE06's, less the 0.01 eV that the coupling takes from the gap in r²SCAN on this structure.", "The remaining notes are on the crystal's structure and ground state.", "The crystal lies 12 meV per atom above another structure of this formula, one built by analogy with a form of Ag₃VO₄, in space group C2/c."]}, "run_times": {"this_property": ["HSE06 single point with band energies (16 atoms, 5×5×5 k-mesh, bands at 1 k-point): 72 s on 16 vCPUs (AMD EPYC).", "r²SCAN+SOC single point with band energies (16 atoms, 5×5×5 k-mesh, with a search for the band edges): 3.5 min on 16 vCPUs (AMD EPYC).", "Together these used 75 vCPU-minutes.", "Of these, the runs added for a study of the band edges with spin–orbit coupling used 55 vCPU-minutes."]}}